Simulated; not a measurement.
{"formula": "Ta6NbRh", "space_group": "Amm2", "property": "electric field gradients and quadrupole couplings", "method": {"name": "r²SCAN", "program": "dft", "known_error": "In our tests on 74 crystals, 83 quadrupole couplings of various elements lay typically 10% from the measured ones, and within 25% four times in five, though small ones can be far off."}, "notes": ["Spin–orbit coupling is left out, which can move the gradients at and beside Ta. In our tests it moved some heavy elements' by next to nothing, and Bi's in Bi₂Se₃ by over half."], "caution": "Some of these results are doubtful; see the notes after them.", "values": {"sites": null}, "structure": {"cell": {"a": 3.285, "b": 9.168, "c": 9.234}, "sites": [["Ta", "2a", 0, 0, 0], ["Ta", "2b", 0.5, 0, 0.2517], ["Ta", "4d", 0, 0.2462, 0.7531], ["Ta", "4e", 0.5, 0.2485, 0.503], ["Nb", "2a", 0, 0, 0.5042], ["Rh", "2b", 0.5, 0, 0.7548]], "relaxed_in": "r²SCAN", "starting_structure": "a calculated one from the Alexandria database"}, "ground_state": {"method": "r²SCAN", "program": "dft", "energy_above_hull_meV_per_atom": 1, "magnetic_order": "none"}, "notes_on_the_results": {"notes": ["The gradients are for atoms at rest. Vzz is the tensor's principal value of largest size, in 10²¹ V/m², and η its asymmetry. C_Q is the size of eQVzz/h, for ⁹³Nb, which has spin 9/2 and Q = −320 mb (Stone, IAEA, INDC(NDS)-0833, 2021). A site's number counts its element's sites in the structure's order. None is given as a value, since a gradient at Nb didn't settle.", "The gradient at Nb didn't settle, since its Vzz of about +0.37 changes by 0.12 on a coarser mesh of k-points.", "Vzz at other sites: Ta1 +1.61, Ta2 −1.12, Ta3 +2.50, Ta4 +25.3, Rh +10.3. Vzz at Ta2 is unsure, since it changes much with the k-points.", "At another element's site that isn't called unsure, a coarser mesh of k-points may change the gradient by up to a quarter, or by 0.04 × 10²¹ V/m² where it is small."]}, "run_times": {"this_property": ["r²SCAN single point with electric field gradients, 2 runs (8 atoms): 19 s (1,300 k-points) and 32 s (2,754 k-points) on 16 vCPUs (AMD EPYC)."]}}